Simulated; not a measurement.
{"formula": "BiCrHfO6", "space_group": "P4_2nm", "property": "band gap and magnetic moments under pressure", "method": {"name": "r²SCAN+U (U = 1 eV on Cr), from cells of slightly less and more volume with the shape and atoms relaxed, at 0 K", "program": "dft", "known_error": "In our tests of r²SCAN on nine mostly stiff crystals without moments, the gap's dE/d ln V was on average 1.0 eV from the measured one and its dE/dP 7 meV per GPa, though a soft crystal's error per GPa can be many times that, and those tests say nothing of a magnet's slopes."}, "notes": ["The slopes leave out spin–orbit coupling, which can change them.", "The remaining notes are on the crystal's structure and ground state.", "In our tests on oxides, the gap in r²SCAN with a U missed measured ones by 0.5 eV on average, and was about as often too wide as too narrow.", "r²SCAN+U can choose the wrong magnetic order, or give one to a crystal that really has none."], "structure": {"cell": {"a": 4.774, "c": 9.553}, "sites": [["Bi", "2a", 0, 0, 0], ["Cr", "2a", 0, 0, 0.3336], ["Hf", "2a", 0, 0, 0.6656], ["O", "4c", 0.1884, 0.1884, 0.4962], ["O", "4c", 0.1912, 0.1912, 0.1749], ["O", "4c", 0.203, 0.203, 0.8315]], "relaxed_in": "r²SCAN+U (U = 1 eV on Cr)", "starting_structure": "a calculated one from the Alexandria database"}, "values": {"gap_slope_with_pressure_meV_per_GPa": 10.8, "gap_slope_with_log_volume_eV": -2.07, "least_direct_gap_slope_with_log_volume_eV": -2.0, "log_moment_slope_with_log_volume": 0.22, "hydrostatic_bulk_modulus_GPa": 192}, "ground_state": {"method": "r²SCAN+U", "program": "dft", "energy_above_hull_meV_per_atom": 115, "band_gap_eV": 1.22, "band_gap_with_spin_orbit_eV": 1.25, "magnetic_order": "antiferromagnetic"}, "notes_on_the_results": {"notes": ["With 2% less and more volume (steps of 0.02 in ln V), and the shape and atoms relaxed, in the same magnetic order, the pressure changes by +4.04 and −3.66 GPa, which is a bulk modulus of 192 GPa. Each 1% of volume changes a by 0.40% and c by 0.21%.", "The r²SCAN+U gap changes by +42 meV when squeezed and by −41 meV when stretched, so dE/d ln V is −2.07 eV and dE/dP is 10.8 meV per GPa.", "The least direct gap changes by +41 meV when squeezed and by −39 meV when stretched, so its dE/d ln V is −2.00 eV and its dE/dP is 10.4 meV per GPa.", "The integral of the spin density's size, which is 0.35 μB per atom, changes by −0.43% when squeezed and by +0.45% when stretched, so d ln m/d ln V is 0.22."]}, "run_times": {"this_property": ["r²SCAN+U relaxation in a fixed cell, 5 runs (36 atoms, 100 k-points, spin-polarised): from 54 s (3 steps) to 64 s (5 steps) on 16 vCPUs (AMD EPYC), summing to 4.9 min.", "r²SCAN+U single point with band energies, 3 runs (36 atoms, 100 k-points, spin-polarised): from 43 s (bands at 18 k-points) to 80 s (bands at 32 k-points) on 16 vCPUs (AMD EPYC), summing to 3.1 min.", "Together these used 2.1 vCPU-hours."]}}